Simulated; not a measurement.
{"formula": "TlMgInCl6", "space_group": "P-31c", "property": "effective masses", "method": {"name": "r²SCAN+rVV10 without spin–orbit coupling or phonons, as the bare bands' conductivity masses, averaged over each edge's carriers at 300 K", "program": "The DFT code and BoltzTraP2 26.3.1", "known_error": "In our tests against HSE06 with spin–orbit coupling, r²SCAN's mean masses were 8% off for the electrons of 12 semiconductors and 13% off for the holes of nine, which were mostly too light."}, "notes": ["A carrier's mass is the harmonic mean over directions.", "The distance to the next band is the least at one k-point, among the states within 0.1 eV of the edge.", "Spin–orbit coupling on its heavy atoms can change the masses markedly.", "Coordinates of k are in the reciprocal axes of the conventional cell.", "The remaining notes are on the crystal's structure and ground state.", "Without spin–orbit coupling, the gap in r²SCAN+rVV10 of a halide of Tl or Pb is typically about 10% too narrow."], "values": {"electron_mass_mₑ": 0.97, "electron_masses_by_direction_mₑ": {"in the ab plane": 0.97, "along c": 0.98}, "electron_density_of_states_mass_mₑ": 0.88, "effective_density_of_conduction_states_at_300_K_per_cm3": 2.1e+19, "conduction_bottom_at": "Γ", "distance_to_the_next_conduction_band_eV": 0.21, "hole_mass_mₑ": 0.91, "hole_masses_by_direction_mₑ": {"in the ab plane": 1.4, "along c": 0.55}, "hole_density_of_states_mass_mₑ": 1.5, "effective_density_of_valence_states_at_300_K_per_cm3": 4.7e+19, "valence_top_at": "near k = (0.33, 0.33, 0.33)", "distance_to_the_next_valence_band_eV": 0.54}, "structure": {"cell": {"a": 6.519, "c": 13.872}, "sites": [["Tl", "2b", 0, 0, 0], ["Mg", "2c", "1/3", "2/3", 0.25], ["In", "2d", "2/3", "1/3", 0.25], ["Cl", "12i", 0.0028, 0.3725, 0.146]], "relaxed_in": "r²SCAN+rVV10", "starting_structure": "a calculated one from the Alexandria database"}, "ground_state": {"method": "r²SCAN+rVV10", "program": "dft", "energy_above_hull_meV_per_atom": 16, "magnetic_order": "none"}, "run_times": {"this_property": ["r²SCAN+rVV10 single point with band energies, 6 runs (18 atoms, 32 k-points): from 10 s (bands at 20 k-points) to 35 s (bands at 320 k-points) on 16 vCPUs, summing to 2.1 min.", "r²SCAN+rVV10 single point with band energies (18 atoms, 32 k-points, bands at 1 k-point): 18 s on 4 vCPUs (Intel Xeon).", "BoltzTraP2, band interpolation and Boltzmann transport (18 atoms, 4 bands, 418 irreducible k-points): 9 s on 4 vCPUs (Intel Xeon).", "Together these used 35 vCPU-minutes."]}}